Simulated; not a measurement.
{"formula": "K2LiVO4", "space_group": "C2/m", "property": "phonon spectrum", "method": {"name": "harmonic phonons by finite displacements in r²SCAN", "program": "The DFT code for the forces and phonopy 4.13 for the interpolation, with our own scripts for the force constants and sums", "known_error": "In our tests of r²SCAN on insulators without moments, the highest optical frequency at Γ, without any longitudinal shift, was typically 1.3% from the measured one (91 crystals) and the entropy at 298 K 1.2% (62), with nine in ten within about 6 and 4%, but one soft polar mode was 30% too low."}, "notes": ["The force constants are from frozen waves at 6 distinct wavevectors, on a superlattice that is at least 11 Å across.", "The LO–TO splitting is from Born charges and ε∞ found by perturbation theory with r²SCAN.", "The optical frequencies at Γ are without the shift of the longitudinal modes.", "The sums over the modes are given whether or not the crystal survives to each temperature, and leave out anharmonicity and thermal expansion.", "An instability between the calculated wavevectors could be missed, as could a weak one to a uniform strain.", "The Debye temperature is that of a Debye spectrum with the same mean frequency, and can lie far from the usual one, which rests on the sound waves.", "The dispersion's lines are in the reciprocal axes of the conventional cell, and run from Γ up to the wave that doubles the primitive cell. A point with * is interpolated, which is least sure for the lowest branches, and can make a real mode imaginary. At ζ = 0 the longitudinal modes have their shift for that direction.", "Wavevectors q are in the reciprocal axes of the conventional cell.", "The remaining notes are on the crystal's structure and ground state.", "In a chromate or an alkali metal's vanadate, the gap in r²SCAN can be too wide, as four were by 15 to 23% in our tests."], "structure": {"cell": {"a": 8.368, "b": 7.68, "c": 7.479, "beta": 90.34}, "sites": [["K", "4g", 0, 0.2154, 0], ["K", "4i", 0.299, 0, 0.3245], ["Li", "4h", 0, 0.1765, 0.5], ["V", "4i", 0.2875, 0, 0.7444], ["O", "4i", 0.0975, 0, 0.6567], ["O", "4i", 0.279, 0, 0.9728], ["O", "8j", 0.1123, 0.3193, 0.3282]], "relaxed_in": "r²SCAN", "starting_structure": "a measured one from the Crystallography Open Database"}, "values": {"has_imaginary_modes": false, "highest_frequency_cm-1": 919, "optical_frequencies_at_gamma_cm-1": [49, 67, 85, 92, 100, 103, 110, 111, 117, 124, 138, 140, 145, 148, 150, 164, 169, 170, 170, 180, 203, 316, 325, 333, 344, 346, 369, 373, 375, 385, 388, 397, 409, 451, 456, 483, 483, 797, 824, 825, 836, 845, 845, 865, 882], "highest_longitudinal_frequency_at_gamma_cm-1": 919, "frequencies_at_zone_boundary_cm-1": {"q = (1/2, 1/2, 0)": [36, 67, 71, 72, 90, 98, 99, 106, 106, 112, 116, 121, 129, 146, 152, 153, 155, 156, 161, 170, 180, 182, 194, 197, 317, 324, 328, 337, 350, 354, 360, 385, 389, 390, 396, 425, 449, 466, 482, 488, 804, 822, 834, 837, 856, 865, 866, 917], "q = (0, 0, 1/2)": [47, 54, 64, 64, 80, 88, 89, 98, 103, 109, 112, 115, 126, 137, 140, 144, 146, 150, 164, 164, 170, 180, 180, 216, 317, 325, 333, 335, 355, 358, 366, 375, 381, 388, 403, 414, 451, 455, 483, 524, 797, 826, 826, 844, 851, 864, 882, 916], "q = (1/2, 1/2, 1/2)": [52, 65, 81, 86, 93, 93, 97, 104, 106, 115, 121, 125, 127, 142, 146, 156, 162, 163, 167, 174, 182, 184, 187, 190, 315, 326, 331, 333, 340, 354, 361, 378, 378, 388, 399, 427, 455, 470, 473, 490, 803, 822, 825, 831, 863, 866, 880, 914], "q = (1, 0, 1/2)": [77, 87, 91, 92, 96, 97, 111, 112, 116, 122, 123, 133, 134, 137, 140, 143, 155, 163, 172, 172, 187, 192, 199, 202, 312, 323, 326, 337, 346, 355, 358, 363, 366, 388, 392, 441, 453, 456, 466, 493, 823, 827, 839, 846, 863, 864, 865, 904], "q = (1, 0, 0)": [78, 81, 89, 93, 95, 103, 110, 110, 115, 122, 123, 123, 126, 128, 134, 143, 153, 154, 175, 184, 194, 195, 202, 202, 307, 313, 322, 336, 336, 339, 365, 379, 383, 392, 405, 444, 449, 457, 474, 501, 822, 823, 828, 833, 863, 863, 870, 911]}, "dispersion_cm-1": {"(ζ, 0, 0)": {"ζ = 0": [0, 0, 0, 49, 67, 85, 100, 101, 103, 110, 117, 117, 124, 138, 140, 145, 150, 164, 166, 169, 170, 179, 187, 203, 317, 325, 333, 344, 358, 369, 373, 375, 385, 388, 397, 438, 451, 456, 483, 486, 824, 825, 835, 845, 845, 863, 882, 892], "ζ = 1/2*": [60, 65, 72, 81, 85, 92, 93, 101, 112, 112, 125, 125, 132, 135, 144, 144, 158, 159, 166, 171, 171, 176, 189, 203, 316, 322, 330, 348, 349, 353, 371, 373, 379, 391, 400, 446, 451, 455, 477, 491, 823, 824, 836, 840, 857, 858, 867, 906], "ζ = 1": [78, 81, 89, 93, 95, 103, 110, 110, 115, 122, 123, 123, 126, 128, 134, 143, 153, 154, 175, 184, 194, 195, 202, 202, 307, 313, 322, 336, 336, 339, 365, 379, 383, 392, 405, 444, 449, 457, 474, 501, 822, 823, 828, 833, 863, 863, 870, 911]}, "(0, ζ, 0)": {"ζ = 0": [0, 0, 0, 49, 67, 85, 92, 100, 110, 110, 111, 117, 130, 140, 145, 148, 150, 164, 168, 169, 170, 173, 180, 203, 316, 331, 333, 344, 346, 369, 373, 375, 385, 388, 397, 409, 456, 483, 483, 496, 797, 824, 825, 836, 845, 865, 882, 919], "ζ = 1/2*": [54, 56, 71, 88, 89, 96, 99, 103, 106, 112, 123, 132, 133, 134, 137, 144, 151, 160, 165, 175, 177, 182, 187, 198, 313, 328, 329, 339, 340, 353, 371, 374, 381, 393, 399, 429, 448, 470, 472, 497, 799, 827, 839, 841, 844, 864, 870, 917], "ζ = 1": [78, 81, 89, 93, 95, 103, 110, 110, 115, 122, 123, 123, 126, 128, 134, 143, 153, 154, 175, 184, 194, 195, 202, 202, 307, 313, 322, 336, 336, 339, 365, 379, 383, 392, 405, 444, 449, 457, 474, 501, 822, 823, 828, 833, 863, 863, 870, 911]}, "(0, 0, ζ)": {"ζ = 0": [0, 0, 0, 49, 67, 85, 94, 100, 103, 110, 113, 117, 124, 138, 140, 145, 149, 150, 164, 169, 170, 170, 203, 213, 317, 325, 333, 344, 348, 369, 373, 375, 385, 388, 397, 412, 451, 456, 483, 524, 797, 824, 825, 845, 845, 864, 882, 917], "ζ = 1/4*": [24, 37, 55, 58, 75, 85, 94, 97, 100, 107, 112, 115, 129, 136, 137, 145, 155, 156, 159, 163, 174, 176, 185, 218, 317, 325, 333, 340, 351, 364, 371, 374, 383, 388, 400, 413, 451, 455, 483, 524, 797, 825, 825, 844, 848, 864, 882, 917], "ζ = 1/2": [47, 54, 64, 64, 80, 88, 89, 98, 103, 109, 112, 115, 126, 137, 140, 144, 146, 150, 164, 164, 170, 180, 180, 216, 317, 325, 333, 335, 355, 358, 366, 375, 381, 388, 403, 414, 451, 455, 483, 524, 797, 826, 826, 844, 851, 864, 882, 916]}}, "density_of_states": {"bin_width_cm-1": 50, "percent_of_modes": [1, 13, 19, 16, 1, 0, 10, 12, 3, 7, 0, 0, 0, 0, 0, 0, 8, 6, 2]}, "mean_frequency_cm-1": 336, "mean_frequency_by_element_cm-1": {"K": 126, "Li": 419, "V": 423, "O": 399}, "debye_temperature_of_the_mean_frequency_K": 645, "widest_gap_cm-1": 273, "branch_groups": [{"branches": 24, "range_cm-1": [0, 218], "kinetic_energy_percent": {"K": 50, "O": 38, "V": 11}}, {"branches": 16, "range_cm-1": [307, 524], "kinetic_energy_percent": {"O": 56, "Li": 35}}, {"branches": 7, "range_cm-1": [797, 883], "kinetic_energy_percent": {"O": 75, "V": 24}}, {"branches": 1, "range_cm-1": [892, 919], "kinetic_energy_percent": {"O": 71, "V": 29}}], "zero_point_energy_meV_per_atom": 62.5, "vibrational_free_energy_meV_per_atom": {"50 K": 62, "100 K": 60, "200 K": 47, "298 K": 26, "600 K": -75, "1000 K": -264}, "vibrational_entropy_J_per_K_mol_atoms": {"50 K": 2.3, "100 K": 7.5, "200 K": 16.8, "298 K": 24.0, "600 K": 39.0, "1000 K": 51.2}, "isochoric_heat_capacity_J_per_K_mol_atoms": {"50 K": 4.9, "100 K": 10.4, "200 K": 16.4, "298 K": 19.5, "600 K": 23.1, "1000 K": 24.2}, "isochoric_specific_heat_at_298_K_J_per_g_K": 0.779, "mean_on_site_force_constant_N_per_m": {"K": 42, "Li": 75, "V": 834, "O": 225}, "rms_displacement_along_one_axis_at_298_K_Å": {"K": 0.135, "Li": 0.121, "V": 0.092, "O": 0.132}, "rms_displacement_along_one_axis_at_0_K_Å": {"K": 0.063, "Li": 0.082, "V": 0.041, "O": 0.069}, "rms_displacement_by_axis_at_298_K_Å": {"K": {"a": 0.138, "b": 0.146, "c": 0.121}, "Li": {"a": 0.129, "b": 0.111, "c": 0.122}, "V": {"a": 0.1, "b": 0.094, "c": 0.081}, "O": {"a": 0.142, "b": 0.131, "c": 0.123}}}, "ground_state": {"method": "r²SCAN", "program": "dft", "energy_above_hull_meV_per_atom": 0, "magnetic_order": "none"}, "notes_on_the_results": {"notes": ["The zone's boundary is listed only where a wave doubles the cell. The softest mode there has 39% of its kinetic energy on O, 36% on K and 23% on V. O moves furthest."]}, "run_times": {"this_property": ["r²SCAN single point, 31 runs (16 atoms, 4×4×4 k-mesh): 14 to 24 s each on 4 vCPUs (AMD EPYC), summing to 10 min.", "r²SCAN single point, 91 runs (32 atoms, 32 k-points): 10 to 37 s each on 16 vCPUs, summing to 21 min.", "r²SCAN DFPT permittivity and Born charges with their ground state (16 atoms, 36 k-points, further k-points of its own for the field's response): 10 s on 16 vCPUs (AMD EPYC).", "phonopy, phonon spectrum and thermal properties from given force constants (16 atoms): 4 s on 4 vCPUs (AMD EPYC).", "phonopy, phonon density of states from given force constants (16 atoms): 3 s on 4 vCPUs (AMD EPYC).", "phonopy, phonon dispersion from given force constants (16 atoms): 2 s on 4 vCPUs (AMD EPYC).", "Together these used 6.4 vCPU-hours."]}}